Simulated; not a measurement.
{"compound": "La(C9H19N2)(C5Me5)2", "formula": "C29H49LaN2", "g_per_mol": 564.6, "ligands_with_charges_guessed_from_their_bond_lengths": {"C9H19N2": "CCC(=NC(C)C)[N-]C(C)C, bound by 2 N in the start", "C5Me5": "Cc1c(C)c(C)[c-](C)c1C, bound by 5 C in the start"}, "crystal": "This packing is hypothetical. The start is the measured structure of Y(C9H19N2)(C5Me5)2 (at 93 K, MacDonald et al., 2015, doi:10.1021/jacs.5b08597; COD 4129587), with its Y replaced by La. A real crystal of the compound, if there is one, may pack or join in another way, which would probably make it less volatile. As it's used here, it's in P2_1/c and is made of molecules, with 4 C29H49LaN2 in a primitive cell.", "method": "Plane-wave PAW DFT in VASP 6.6.1, at 520 eV, without spin–orbit coupling. rev-vdW-DF2 relaxed the crystal, with its cell and in its starting symmetry unless a mode at Γ proved clearly unstable, and the free molecule. r²SCAN-D4, r²SCAN+rVV10 and, in all but the dearest crystals, PBE0-D4 are single points on those structures. The compound is taken to stay this crystal and to evaporate whole: melting, other crystal forms, the loss of a ligand and decomposition weren't calculated, so a value doesn't show that it can be sublimed. Each molecule is in a cube that keeps it over 9 Å from its images, with a dipole correction. The crystal's k-mesh is 2×2×1 for its energies, in a primitive cell of 10.2×10.9×26.2 Å, and repeats over at least 10.5 Å for its relaxation. PBE0's exact exchange is cut off at 7 Å in both phases. No larger or smaller molecule was tried in the vapour. Its vibrations weren't calculated, so it has no vapour pressure, and the crystal's stability is untested.", "known_errors": ["In a check against measurements, rev-vdW-DF2 met our marks for enthalpies and temperatures, but missed our mark for changes between like compounds. They're mostly halides, carbonyls, cyclopentadienyls and β-diketonates, with no amide or alkoxide. Some vibrations, single points and gases' shapes were redone after its first scores.", "On 69 measured crystals the enthalpy's mean error was 13% in rev-vdW-DF2, 13% in r²SCAN-D4, 19% in r²SCAN+rVV10 and 11% in PBE0-D4, with biases of +8%, +3%, +17% and +3%. Part of that is the measurements', as two of one compound differ by 13% on average, in the 39 that have several. In rev-vdW-DF2 the change between 92 like pairs was off by 14 kJ/mol (81% of its mean size), with the right sign in 40 of the 53 changes of 10 kJ/mol or more.", "On 29, the kelvins at which a measured pressure is reached were off by 8%, 12%, 8% and 12%, in that order of methods, and the pressures by a mean 1.0, 1.6, 1.0 and 1.7 powers of ten. For the 16 metal-organics, hypothetical packings included, log10 of the calculated pressure over the measured one averaged +1.2, +1.9, +0.1 and +2.4, and 9 M(acac)3's entropies of sublimation were 12 to 20% too high, which r²SCAN+rVV10's high enthalpies offset.", "Hypothetical packings were off by 24% in 25 enthalpies and 15% in 6 temperatures, in rev-vdW-DF2. The worst temperature, ZrBr4's, was off by -44%.", "A second DFT program, our DFT code, repeated 44 early crystals' static energies on the same structures. It differed by a mean 1.5% in r²SCAN+rVV10, but was always lower in rev-vdW-DF2: by 4 to 7% for compounds with carbon, and by up to 18% for halides.", "In small crystals, 680 eV (six tested) or finer grids (five) moved the static energies by 0.6% at most. Another 3 Å on the least vacuum and the mesh's least repeat (eleven) moved them by up to 0.3%, or 2% in SbI3. A larger cell for the vibrations moved six crystals' entropies by up to 1.6%, and their lowest optical modes by up to 7%, but in 39 whose first cell had forces of over 0.04 eV/Å it moved the entropy by up to 6%, and in 17 of those a low mode by 10 to 58%. ", "For a random 30 early molecules of over 35 atoms, a longer search of the gas's shapes, from another seed, gained at most 0.6 kJ/mol (0.3% of the static energy). "], "spin": {"net_unpaired_electrons": "0", "about": "No other spin of the crystal's own molecule was calculated."}, "sublimation": [{"change": "La(C9H19N2)(C5Me5)2, crystal → La(C9H19N2)(C5Me5)2, gas", "static_energy_kJ_per_mol": {"rev-vdW-DF2": 151.7, "r²SCAN-D4": 130.8, "r²SCAN+rVV10": 155.8, "PBE0-D4": 122.2, "range": "33.6 kJ/mol, 24% of their mean size"}, "enthalpy_at_298_K_kJ_per_mol_guessed_as_2RT_less": {"rev-vdW-DF2": 146.8, "r²SCAN-D4": 125.8, "r²SCAN+rVV10": 150.8, "PBE0-D4": 117.2, "range": "33.6 kJ/mol, 25% of their mean size"}}], "parts_of_the_first_static_energy_kJ_per_mol": {"parting_the_rigid_molecules_in_rev-vdW-DF2": 158.2, "their_relaxing_in_the_gas_in_rev-vdW-DF2": -6.5, "the_D4_term_of_r²SCAN-D4": 93.9, "the_D4_term_of_PBE0-D4": 147.4}, "in_rev-vdW-DF2": {"mean_bonds_Å": {"relaxed_crystal": {"La–N": 2.495, "La–C": 2.846}, "gas": {"La–N": 2.506, "La–C": 2.847}}, "crystal": {"density_g_per_cm3": 1.321, "short_contacts_between_molecules_Å": {"C···H": 2.43, "H···H": 2.21, "C···C": 3.44}, "space_group": "P2_1/c", "hall_symbol": "-P 2ybc", "cell_Å_and_degrees": [10.183, 26.216, 13.171, 90.0, 126.124, 90.0], "fractional_sites": "La 0.1059 0.8794 0.8112; N 0.9252 0.8749 0.5792; N 0.8503 0.9307 0.6687; C 0.5251 0.8661 0.4504; C 0.9123 0.8696 0.3848; C 0.0287 0.7993 0.5444; C 0.7775 0.9729 0.7948; C 0.7509 0.0194 0.6168; C 0.2441 0.7374 0.8820; C 0.3678 0.8007 0.1272; C 0.8533 0.7534 0.6909; C 0.0704 0.8654 0.0797; C 0.7520 0.8289 0.8134; C 0.2273 0.0139 0.9205; C 0.1624 0.9865 0.6532; C 0.4643 0.9330 0.1163; C 0.3800 0.8919 0.6980; C 0.5623 0.8547 0.9827; C 0.6357 0.9043 0.4456; C 0.8997 0.8412 0.4810; C 0.7388 0.9673 0.6641; C 0.8080 0.9042 0.5662; C 0.1443 0.7753 0.8949; C 0.2020 0.8051 0.0047; C 0.9725 0.7825 0.8096; C 0.0666 0.8314 0.9859; C 0.9250 0.8171 0.8658; C 0.2903 0.9691 0.8902; C 0.2646 0.9575 0.7741; C 0.3976 0.9317 0.9800; C 0.3574 0.9131 0.7927; C 0.4396 0.8969 0.9200; H 0.4019 0.8662 0.3615; H 0.5730 0.8269 0.4658; H 0.5140 0.8751 0.5268; H 0.8927 0.8431 0.3120; H 0.0345 0.8864 0.4322; H 0.8234 0.9008 0.3383; H 0.0240 0.7791 0.6153; H 0.1509 0.8162 0.5915; H 0.0120 0.7711 0.4759; H 0.7697 0.9360 0.8305; H 0.6917 0.9993 0.7925; H 0.9014 0.9883 0.8616; H 0.7219 0.0167 0.5221; H 0.8757 0.0344 0.6807; H 0.6674 0.0471 0.6138; H 0.2527 0.7005 0.9270; H 0.3700 0.7506 0.9274; H 0.1924 0.7291 0.7831; H 0.3674 0.7717 0.1885; H 0.4100 0.8366 0.1808; H 0.4602 0.7883 0.1140; H 0.7623 0.7342 0.6982; H 0.9127 0.7235 0.6725; H 0.7841 0.7778 0.6065; H 0.0451 0.8441 0.1391; H 0.9793 0.8962 0.0341; H 0.1902 0.8836 0.1446; H 0.6906 0.7946 0.8168; H 0.6799 0.8412 0.7144; H 0.7426 0.8587 0.8673; H 0.3297 0.0368 0.9969; H 0.1535 0.0027 0.9535; H 0.1517 0.0392 0.8388; H 0.0850 0.9608 0.5727; H 0.2374 0.0086 0.6331; H 0.0811 0.0136 0.6544; H 0.5227 0.9702 0.1581; H 0.5566 0.9032 0.1695; H 0.3705 0.9277 0.1329; H 0.4798 0.9118 0.7033; H 0.2700 0.8968 0.6011; H 0.4114 0.8510 0.7127; H 0.6840 0.8673 0.0125; H 0.5295 0.8215 0.9203; H 0.5773 0.8410 0.0679; H 0.6390 0.8949 0.3660; H 0.5839 0.9430 0.4274; H 0.7782 0.8225 0.4291; H 0.6109 0.9540 0.6002"}, "gas": {"La(C9H19N2)(C5Me5)2": {"search": "The learned potential OrbMol-v2 relaxed 40 shaken starts, with any groups turned, and no other isomer tried. DFT relaxed the shape that it has in the crystal's start, and the potential's lowest. They ended within 0.3 kJ/mol.", "ligand_atoms_at_bonding_distance": "La has 10 C and 2 N", "dipole_D": 1.85, "structure_Å": "La -0.202 -0.270 -0.064; N 0.670 1.554 1.420; N 1.170 1.691 -0.798; C 3.866 2.442 0.994; C 0.021 3.239 3.121; C 0.285 0.814 3.704; C 1.823 1.261 -3.102; C 1.184 3.583 -2.395; C 0.069 -3.101 2.479; C -0.770 -4.103 -0.402; C 2.792 -1.392 2.137; C 1.188 -2.798 -2.542; C 3.464 -1.217 -0.895; C -2.092 1.076 -3.096; C -2.240 2.882 -0.412; C -2.876 -1.846 -2.357; C -3.213 0.979 1.937; C -3.566 -1.928 0.815; C 2.511 3.127 0.760; C 0.803 1.950 2.819; C 1.850 2.270 -1.952; C 1.407 2.123 0.452; C 0.704 -2.667 1.188; C 0.289 -3.081 -0.113; C 1.890 -1.888 1.044; C 1.205 -2.537 -1.062; C 2.198 -1.807 -0.345; C -2.347 0.601 -1.696; C -2.442 1.398 -0.519; C -2.697 -0.742 -1.357; C -2.841 0.544 0.550; C -3.005 -0.776 0.034; H 4.645 3.188 1.213; H 3.820 1.742 1.842; H 4.185 1.869 0.110; H 0.166 3.548 4.169; H -1.055 3.073 2.957; H 0.332 4.071 2.472; H 0.859 -0.107 3.536; H -0.775 0.613 3.479; H 0.360 1.077 4.771; H 2.338 0.332 -2.822; H 2.314 1.671 -3.998; H 0.781 1.018 -3.368; H 1.140 4.316 -1.576; H 0.151 3.387 -2.721; H 1.732 4.036 -3.237; H 0.438 -4.093 2.800; H -1.026 -3.190 2.391; H 0.277 -2.400 3.302; H -0.352 -5.126 -0.333; H -1.187 -4.000 -1.414; H -1.605 -4.056 0.313; H 3.797 -1.843 2.043; H 2.413 -1.662 3.133; H 2.933 -0.299 2.117; H 1.756 -3.710 -2.802; H 1.634 -1.971 -3.117; H 0.165 -2.948 -2.921; H 4.348 -1.712 -0.452; H 3.567 -0.139 -0.682; H 3.537 -1.350 -1.984; H -3.039 1.189 -3.657; H -1.474 0.367 -3.675; H -1.585 2.051 -3.119; H -1.523 3.148 0.382; H -3.189 3.399 -0.183; H -1.857 3.306 -1.351; H -3.737 -1.642 -3.020; H -3.064 -2.814 -1.872; H -2.001 -1.972 -3.019; H -4.303 1.149 2.020; H -2.719 1.921 2.216; H -2.957 0.226 2.700; H -4.634 -1.765 1.049; H -3.058 -2.076 1.785; H -3.498 -2.874 0.260; H 2.244 3.715 1.649; H 2.603 3.844 -0.067; H 1.867 2.121 3.087; H 2.915 2.483 -1.724"}}}, "run_times": ["r²SCAN single point on a molecule, to choose its spin, in VASP (81 atoms): 126 s on 32 vCPUs (Intel Xeon).", "rev-vdW-DF2 relaxation of a crystal and its cell in VASP (324 atoms): 4,906 s on 32 vCPUs (AMD EPYC).", "single points on a crystal, up to r²SCAN+rVV10, in VASP (324 atoms): 2,825 s on 32 vCPUs (AMD EPYC).", "single points on a crystal, up to PBE0, in VASP (324 atoms): 15,929 s on 32 vCPUs (Intel Xeon).", "rev-vdW-DF2 single point on a molecule in its crystal's shape, in VASP (81 atoms): 155 s on 32 vCPUs (AMD EPYC).", "a search of a molecule's shapes, with the learned potential OrbMol-v2 (81 atoms): 666 s on 8 vCPUs (AMD EPYC).", "rev-vdW-DF2 relaxation of a molecule in VASP, 2 runs (81 atoms): 1,303 to 1,315 s each on 32 vCPUs (AMD EPYC, Intel Xeon).", "single points on a molecule, up to r²SCAN+rVV10, in VASP (81 atoms): 804 s on 32 vCPUs (AMD EPYC).", "single points on a molecule, up to PBE0, in VASP (81 atoms): 410 s on 32 vCPUs (Intel Xeon)."]}